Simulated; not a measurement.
{"title": "On FeCl₂(10-14), one Fe atom takes 1 I in exchange for the surface's halide", "sort": "ligand exchange", "process": "A model of a step in thermal atomic layer etching. Materials and reagents are varied systematically, so this pair needn't be a known or workable etch.", "surface": "FeCl₂(10-14). The reacting atom is one of the top Fe atoms, chosen for its low coordination. It starts with 5 Cl as neighbours, of which no Cl is terminal.", "notation": "Each energy is that of its equation's right side less the left, so it's negative where energy is released. What isn't in square brackets is a gas.", "series": [{"series": "On chlorides, heavier halides and chlorinated surfaces, a metal atom takes 1 I in exchange for the surface's halide", "what_changes": "the surface", "here": "FeCl₂(10-14)"}, {"series": "On the (10-14) face of a dichloride of the CdCl₂ type, a metal atom takes 1 I in exchange for the surface's halide", "what_changes": "the compound", "here": "FeCl₂"}, {"series": "On FeCl₂(10-14), one Fe atom takes 1 of an anionic ligand in exchange for the surface's halide", "what_changes": "the ligand", "here": "I"}, {"series": "On FeCl₂(10-14), one Fe atom takes one I after another", "what_changes": "their number", "here": 1}], "method": {"slab": "The slab was cut from the crystal, at r²SCAN+rVV10's lattice, as a stoichiometric and nonpolar one whose ending the learned potential PET-MAD chose. Both its sides were relaxed in r²SCAN+rVV10 before its lowest atoms were held. Its ions start in high spin, all parallel. The searches for lower electronic states keep that order, and no Hubbard U is used. For this record DFT relaxed all but the 18 held atoms of the slab's 72 (Fe₂₄Cl₄₈), in a periodic cell of 12.71 by 12.71 Å at 68° (1.50 nm²) that is 27.5 Å high.", "dft": "Plane-wave PAW DFT in our DFT code, with a cutoff of 570 eV (around which the plane waves fade out), the Γ point alone, Gaussian smearing of 0.02 eV and a dipole correction. Each gas is one molecule in a box, at the same cutoff. Structures were converged on r²SCAN+rVV10's own forces, to 0.03 eV/Å unless a doubt says otherwise, by our optimiser, in which a learned potential only chooses the next point. Each energy is then a single point with a search for lower electronic states, magnetic ones included. The values in HSE06-D3(BJ), rev-vdW-DF2 and RPBE are such single points on r²SCAN+rVV10's structures, and not those methods' own minima or saddles. RPBE has no dispersion term, so can put a state that dispersion binds, as it does a large adsorbed molecule, far too high.", "search": "Each changed surface was searched with the potential PET-MAD-S 1.6, learned from r²SCAN without spin, with D3(BJ) added, in 144 to 480 relaxations from random starts, short hot dynamics, ligands placed anew and hops of anions. That potential was shown Mg in place of Fe, and Zn for the reacting atom. The lowest forms were then annealed and ranked again by a second learned potential, for further starts. Only forms in which every ligand is whole and bonded to the reacting atom, and no other metal atom has moved by over 1.6 Å, were counted. Those counts include a deeper search, from new starts and with more moves of anions, for the surface without its Fe atom and 2 Cl. The vacancy was also searched without the limit on moves, which gained 0.1 eV at most. Molecules' shapes and spins were searched with the learned potential OrbMol-v2. DFT relaxed the lowest one or few of each, and its own lowest is given. A lower form may exist.", "crystal": "The bulk crystal is FeCl₂ in the space group C2/m, relaxed in r²SCAN+rVV10, with a 7×7×7 mesh of k-points. It starts as a ferromagnet, and its largest moment in μB ends at 3.7 in HSE06-D3(BJ), 3.6 in RPBE, 3.5 in rev-vdW-DF2 and 3.6 in r²SCAN+rVV10."}, "known_errors": ["This sort missed our check against the temperatures at which chlorosilanes and TiCl₄ begin to etch fluoride powders, which tests only an order. Over 17 cases, the energy of an atom's whole removal from one flat face in r²SCAN+rVV10 put 28 of 38 like pairs (74%) in the measured order, where the mark was 75% and chance gives 50%. Those cases rest on seven slabs, and no other ligand or sort of surface was tested.", "A search with twice the effort and another seed led DFT to a form of one of the changed surfaces over 0.1 eV lower in 11 of 46 repeated cases (by up to 1.33 eV). Those repeats were made without any deeper search. On halides, slabs with 1.5 to 2.1 times the atoms changed 12 cases' energies by 0.076 eV on average (2.1% of their mean size), and by at most 0.22. VASP, on the same structures and where it found the same total moments, changed 26 cases' energies by 0.035 eV on average (1.3% of their mean size), and by at most 0.18. A finer k-mesh changed 24 cases' energies by 0.007 eV on average (0.2% of their mean size), and by at most 0.08.", "With two or more ligands on the atom, one search alone can miss a far lower form. ", "Molecules and crystals passed our check of the changes between like cases, against measured or tabulated enthalpies, which include the vibrations that these energies lack. r²SCAN+rVV10's mean errors, with their shares of the enthalpies' mean size, were 0.17 eV (5%) for 19 sublimations of halides, 0.10 eV (9%) for 13 gaseous dimers and adducts, 0.31 eV (33%) for 9 gas reactions that each exchange two to four F for Cl (half of it from InF₃ alone) and 0.33 eV (35%) for 4 reactions that form gaseous acetylacetonates. In the first two groups its values mostly lie above the enthalpies. On r²SCAN+rVV10's structures the four shares were 4, 8, 50 and 52% in HSE06-D3(BJ); 11, 10, 39 and 46% in rev-vdW-DF2; 43, 42, 41 and 53% in RPBE; 4, 5, 35 and 24% in ωB97M-V.", "Energies are electronic ones, extrapolated to no smearing, with no zero-point, thermal or entropy terms and no spin–orbit coupling. They hold for this slab and coverage, and the slab's size wasn't varied for this case.", "These are differences between minima. No barrier was calculated, nor any decomposition of the ligands, and each gas is the one written molecule, though some would condense or form larger ones."], "doubts": ["Some of these results are doubtful; see the notes after them."], "values": [{"quantity": "energy to take up the last ligand from its acid", "definition": "[the starting surface] + HI → [the surface with 1 I on its Fe atom and 1 Cl fewer] + HCl", "eV": {"r²SCAN+rVV10": -0.06, "HSE06-D3(BJ)": -0.16, "rev-vdW-DF2": -0.15, "RPBE": 0.01}, "agreement": "The 3 methods with dispersion agree on the sign, and span 0.10 eV."}, {"quantity": "energy for the atom to leave with its ligands", "definition": "[the surface with 1 I on its Fe atom and 1 Cl fewer] → [the surface without its Fe atom and 2 Cl] + FeClI", "eV": {"r²SCAN+rVV10": 2.38, "HSE06-D3(BJ)": 3.56, "rev-vdW-DF2": 1.57, "RPBE": 0.08}, "agreement": "The 3 methods with dispersion agree on the sign, and span 1.99 eV, or 84% of r²SCAN+rVV10's value. RPBE, without dispersion, has the same sign as r²SCAN+rVV10."}, {"quantity": "energy for the atom to leave as its plain halide", "definition": "[the starting surface] → [the surface without its Fe atom and 2 Cl] + FeCl₂", "eV": {"r²SCAN+rVV10": 2.41, "HSE06-D3(BJ)": 3.52, "rev-vdW-DF2": 1.51, "RPBE": 0.19}, "agreement": "The 3 methods with dispersion agree on the sign, and span 2.01 eV, or 83% of r²SCAN+rVV10's value. RPBE, without dispersion, has the same sign as r²SCAN+rVV10."}, {"quantity": "energy of the whole removal from this site", "definition": "[the starting surface] + HI → [the surface without its Fe atom and 2 Cl] + FeClI + HCl", "eV": {"r²SCAN+rVV10": 2.32, "HSE06-D3(BJ)": 3.39, "rev-vdW-DF2": 1.42, "RPBE": 0.08}, "agreement": "The 3 methods with dispersion agree on the sign, and span 1.97 eV, or 85% of r²SCAN+rVV10's value. RPBE, without dispersion, has the same sign as r²SCAN+rVV10."}, {"quantity": "energy of the whole removal from the bulk crystal", "definition": "[one Fe atom's share of the bulk crystal] + HI → FeClI + HCl", "eV": {"r²SCAN+rVV10": 2.06, "HSE06-D3(BJ)": 2.1, "rev-vdW-DF2": 1.79, "RPBE": 0.57}, "agreement": "The 3 methods with dispersion agree on the sign, and span 0.31 eV, or 15% of r²SCAN+rVV10's value. RPBE, without dispersion, has the same sign as r²SCAN+rVV10."}], "notes": ["In RPBE and rev-vdW-DF2 a slab has next to no gap where r²SCAN+rVV10 gives it one, so those values are less sure.", "HSE06-D3(BJ)'s values are less sure, since the program warned of the starting surface, the surface with 1 I on its Fe atom and 1 Cl fewer and the surface without its Fe atom and 2 Cl (dispersion reference change).", "D3's coefficients for Fe switch near these structures, by a step of about 0.16 eV for each such atom, so HSE06-D3(BJ)'s values, and any that build on them, are less sure."], "states": {"about": "All of these are r²SCAN+rVV10's, unless a key names another method. An atom's number is its place in the cell, and a bonded neighbour is any atom within about 1.3 times the sum of the covalent radii. Atoms' moments are Hirshfeld's. A slab's gap and edges are those of the whole thin slab at its k-points, surface states and underside included, so they aren't the material's own. Where a molecule has no bound empty level, its LUMO is a state of its box. The dipole is the whole cell's, and is positive where its positive end is on top. Numbers differ from state to state. Positions are those of the reacting atom, its ligands and their bonded neighbours, or of the atoms around a vacancy, with the vacuum along +z.", "each": [{"state": "the starting surface", "formula": "Fe₂₄Cl₄₈", "bonded_neighbours_Å": {"Fe22": "Cl62 2.31, Cl58 2.39, Cl61 2.39, Cl59 2.41, Cl60 2.60"}, "bonds_that_tie_it_to_the_surface_Å": {"Fe22": [2.31, 2.39, 2.39, 2.41, 2.6]}, "bader_charges_e": {"Fe22": 1.3}, "moments_muB": {"cell": 96.0, "Fe22": 3.62, "sizes on the other Fe": "3.60 to 3.62"}, "gap_eV": {"r²SCAN+rVV10": 0.73, "HSE06-D3(BJ)": 3.29}, "band_edges_from_the_vacuum_eV": {"r²SCAN+rVV10": {"highest_filled": -5.53, "lowest_empty": -4.8}, "HSE06-D3(BJ)": {"highest_filled": -7.01, "lowest_empty": -3.72}}, "dipole_e_Å": 0.0, "positions_Å": "Fe22 0.01 0.09 13.73; Cl58 -0.02 -0.10 11.35; Cl59 2.34 -0.48 13.88; Cl60 -0.56 -2.44 13.88; Cl61 0.69 2.32 14.27; Cl62 -2.22 0.36 14.27"}, {"state": "the surface with 1 I on its Fe atom and 1 Cl fewer", "formula": "Fe₂₄ICl₄₇", "other_starts_relaxed_by_dft_lie_higher_by_eV": [0.0, 0.01, 0.42], "bonded_neighbours_Å": {"Fe22": "Cl61 2.32, Cl59 2.41, Cl58 2.41, Cl60 2.56, I72 2.72"}, "bonds_that_tie_it_to_the_surface_Å": {"Fe22": [2.32, 2.41, 2.41, 2.56]}, "ligands'_bonds_to_metal_atoms_Å": ["I: I72–Fe21 2.64, I72–Fe22 2.72"], "rise_from_its_starting_place_Å": 0.07, "bader_charges_e": {"Fe22": 1.24, "I72": -0.46}, "moments_muB": {"cell": 96.0, "Fe22": 3.61, "I72": 0.23, "sizes on the other Fe": "3.59 to 3.62"}, "gap_eV": {"r²SCAN+rVV10": 0.71, "HSE06-D3(BJ)": 3.15}, "band_edges_from_the_vacuum_eV": {"r²SCAN+rVV10": {"highest_filled": -5.53, "lowest_empty": -4.82}, "HSE06-D3(BJ)": {"highest_filled": -6.92, "lowest_empty": -3.77}}, "dipole_e_Å": -0.01, "positions_Å": "Fe21 3.00 2.08 13.78; Fe22 -0.02 0.01 13.80; Cl58 -0.03 -0.11 11.40; Cl59 2.34 -0.49 13.87; Cl60 -0.57 -2.49 13.89; Cl61 -2.28 0.30 14.23; I72 0.59 2.48 14.78"}, {"state": "HI", "formula": "HI", "bonded_neighbours_Å": {"H1": "I2 1.61"}, "bader_charges_e": {"H1": -0.06, "I2": 0.06}}, {"state": "HCl", "formula": "HCl", "bonded_neighbours_Å": {"H1": "Cl2 1.28"}, "bader_charges_e": {"H1": 0.29, "Cl2": -0.29}}, {"state": "the surface without its Fe atom and 2 Cl", "formula": "Fe₂₃Cl₄₆", "other_starts_relaxed_by_dft_lie_higher_by_eV": [0.99], "bonded_neighbours_Å": {"Cl57": "Fe23 2.36, Fe22 2.37", "Cl58": "Fe21 2.25, Fe22 2.45", "Cl59": "Fe14 2.23, Fe23 2.47", "Fe22": "Cl57 2.37, Cl58 2.45, Cl51 2.47, Cl47 2.47, Cl56 2.51, Cl45 2.57", "Fe23": "Cl57 2.36, Cl54 2.46, Cl51 2.47, Cl59 2.47, Cl43 2.53, Cl49 2.56", "Fe21": "Cl58 2.25, Cl63 2.27, Cl56 2.31, Cl55 2.32", "Fe14": "Cl59 2.23, Cl60 2.28, Cl43 2.31, Cl44 2.35"}, "moments_muB": {"cell": 92.0, "sizes on the other Fe": "3.52 to 3.66"}, "gap_eV": {"r²SCAN+rVV10": 0.65, "HSE06-D3(BJ)": 3.09}, "dipole_e_Å": 0.1, "positions_Å": "Fe14 1.84 9.20 13.54; Fe21 8.32 13.50 13.52; Fe22 7.15 11.31 11.53; Fe23 4.30 9.38 11.49; Cl57 4.81 11.68 11.45; Cl58 7.26 11.57 13.97; Cl59 4.03 9.35 13.95"}, {"state": "FeClI", "formula": "FeICl", "other_starts_relaxed_by_dft_lie_higher_by_eV": [0.0], "bonded_neighbours_Å": {"Fe1": "Cl2 2.12, I3 2.45"}, "bader_charges_e": {"Fe1": 1.08, "Cl2": -0.6, "I3": -0.48}, "moments_muB": {"molecule": 4.0, "Fe1": 3.66, "Cl2": 0.18, "I3": 0.17}, "homo_lumo_gap_eV": {"r²SCAN+rVV10": 1.25, "HSE06-D3(BJ)": 3.48}, "positions_Å": "Fe1 7.93 8.10 8.11; Cl2 6.86 9.26 9.52; I3 9.16 6.75 6.48"}, {"state": "FeCl₂", "formula": "FeCl₂", "bonded_neighbours_Å": {"Fe1": "Cl2 2.11, Cl3 2.11"}, "bader_charges_e": {"Fe1": 1.21, "Cl3": -0.6}, "moments_muB": {"molecule": 4.0, "Fe1": 3.66, "Cl2": 0.17, "Cl3": 0.17}}]}, "notes_on_the_results": {"doubts": ["In the surface without its Fe atom and 2 Cl two Fe atoms are only 2.65 Å apart, against 3.41 at the start, so they may have bonded.", "Against the bulk crystal the vacancy costs 0.25 eV in r²SCAN+rVV10 but 1.29 in HSE06-D3(BJ), so its form may be peculiar to the former."]}, "run_times": ["r²SCAN+rVV10 relaxation in our DFT code, with the learned potential PET-MAD choosing the steps, 9 runs (69 to 72 atoms): 390 to 2,182 s each on 16 vCPUs (AMD EPYC, Intel Xeon).", "r²SCAN+rVV10 single point in our DFT code, with a search for lower electronic states, 9 runs (69 to 72 atoms): 267 to 919 s each on 16 vCPUs (AMD EPYC, Intel Xeon, Intel Xeon 6975P-C).", "search for low forms with the learned potential PET-MAD and D3(BJ), 5 runs (69 to 72 atoms): 368 to 1,119 s each on 16 vCPUs (AMD EPYC, Intel Xeon).", "search for low forms with the learned potential PET-MAD and D3(BJ) (72 atoms): 801 s on 32 vCPUs (Intel Xeon).", "rev-vdW-DF2 single point in our DFT code, with a search for lower electronic states, 4 runs (69 to 72 atoms): 114 to 170 s each on 16 vCPUs (AMD EPYC).", "RPBE single point in our DFT code, with a search for lower electronic states, 4 runs (69 to 72 atoms): 156 to 318 s each on 16 vCPUs (AMD EPYC).", "HSE06-D3(BJ) single point in our DFT code, with a search for lower electronic states, 3 runs (69 to 72 atoms): 55 to 69 s each on one H200.", "anneals by molecular dynamics, and relaxations with a learned potential, and not DFT, 3 runs (69 to 72 atoms): 36 to 119 s each on one shared H100.", "HSE06-D3(BJ) single point in our DFT code, with a search for lower electronic states (72 atoms): 69 s on one H100.", "search for a molecule's low forms with the learned potential OrbMol-v2, 4 runs (2 to 3 atoms): 9 to 28 s each on 8 vCPUs (AMD EPYC).", "r²SCAN+rVV10 relaxation of a molecule in our DFT code, with the learned potential OrbMol-v2 choosing the steps, 5 runs (2 to 3 atoms): 12 to 358 s each on 16 vCPUs (AMD EPYC, Intel Xeon).", "r²SCAN+rVV10 single point of a molecule in our DFT code, with a search for lower electronic states, 5 runs (2 to 3 atoms): 37 to 248 s each on 8 vCPUs (AMD EPYC, Intel Xeon).", "rev-vdW-DF2 single point of a molecule in our DFT code, with a search for lower electronic states, 4 runs (2 to 3 atoms): 21 to 96 s each on 8 vCPUs (AMD EPYC, Intel Xeon).", "RPBE single point of a molecule in our DFT code, with a search for lower electronic states, 4 runs (2 to 3 atoms): 9 to 71 s each on 8 vCPUs (AMD EPYC, Intel Xeon).", "HSE06-D3(BJ) single point of a molecule in our DFT code, with a search for lower electronic states, 2 runs (2 atoms): 17 to 23 s each on 8 vCPUs (AMD EPYC).", "ωB97M-V single point of a molecule in our DFT code, with a search for lower electronic states, 2 runs (2 atoms): 60 to 90 s each on 8 vCPUs (AMD EPYC).", "HSE06-D3(BJ) single point of a molecule in our DFT code, with a search for lower electronic states (3 atoms): 12 s on one H100.", "ωB97M-V single point of a molecule in our DFT code, with a search for lower electronic states, 2 runs (3 atoms): 23 to 27 s each on one H100.", "HSE06-D3(BJ) single point of a molecule in our DFT code, with a search for lower electronic states (3 atoms): 13 s on one H200.", "r²SCAN+rVV10 single point of the bulk crystal in our DFT code, with a search for lower electronic states (3 atoms): 26 s on 16 vCPUs (AMD EPYC).", "rev-vdW-DF2 single point of the bulk crystal in our DFT code, with a search for lower electronic states (3 atoms): 12 s on 16 vCPUs (AMD EPYC).", "RPBE single point of the bulk crystal in our DFT code, with a search for lower electronic states (3 atoms): 18 s on 16 vCPUs (AMD EPYC).", "HSE06-D3(BJ) single point of the bulk crystal in our DFT code, with a search for lower electronic states (3 atoms): 410 s on 16 vCPUs (AMD EPYC)."]}